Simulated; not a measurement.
{"material": "HfO2 with Er on 6.25% of the cation sites and compensating vacancies on 1.56% of the O sites, as a (111) film at +2% biaxial strain", "series": ["HfO2 with 2 X on cation sites and 1 anion vacancy, in a cell of 32 formula units, as a (111) film at +2% strain: the element X changes", "Fluorite oxides with 2 Er on cation sites and 1 anion vacancy, in a cell of 32 formula units, as a (111) film at +2% strain: the host changes", "HfO2 with 2 Er on cation sites and 1 anion vacancy, in a cell of 32 formula units, as a (111) film: the strain changes"], "method": "Plane-wave PAW DFT in our DFT code, with static nuclei, in a neutral periodic cell of 32 formula units, Hf30Er2O63. Structures were searched with the learned potential PET-MAD, which also proposed the steps, and relaxed on r²SCAN+rVV10's forces at the k-point (¼, ¼, ¼). Values in r²SCAN, PBEsol and LDA are each relaxed again in that functional, on its own lattice, and HSE06's are single points on the r²SCAN+rVV10 structures. Energies, gaps and charges are taken on four k-points that include Γ, after a search for lower electronic states, which also tries spin in the main method, and in the others if the gap is narrow. A gap is between the last filled and the first empty level there, a defect's included. The smooth cutoff is centred at 570 eV, or 510 eV in HSE06. The film is a bulk cell with no surfaces, whose plane is held at this strain from the same composition's stress-free polar phase (positive is tensile). It can stretch and shear out of that plane. The polar phase's long axis is a, its polar and spacer layers alternate along b, and its polar axis is c. Space groups are those of the pure oxides. The starting state was tested for a plateau by relaxing its atoms further, towards 0.001 eV/Å, and then its cell if they moved, and any fall of over 0.5 meV per formula unit was kept. The reversed states and any minimum on a route weren't tested so. The cations are in one fixed quasi-random arrangement. The 4f shell of Er is held in the core. Coordinations are Hoppe's effective ones, with their weighted bond lengths. The dopants' and vacancies' sites aren't searched again in the reversed state, so it can differ in energy. Uniform reversal is a climbing elastic band on which the rows of anions along c are held in step, as is the ions' net shift along a and b. The atoms are otherwise free. A barrier is its top over the starting state. That top wasn't tested for a second unstable direction, so a lower way may lie beside it. The polarisation is half the charge that a reversal moves along c, by Berry phases. Those phases, and the images' and the reversed state's energies, are at (¼, ¼, ¼). The steepest slope is the field along c at which the band's own path would run downhill throughout. Nothing is relaxed in a field, so it only estimates the intrinsic coercive field. Real films switch by nuclei and moving walls, at lower fields. The free path holds no atoms, and its barrier depends on the cell's size. It was searched with PET-MAD, on which its way between the saddles rests. The other methods have only the saddle that is highest in the main one.", "known_errors": ["The checks against measurements give mean differences, for r²SCAN+rVV10 unless another method is named. Our marks were set beforehand. A value's is in brackets, and changes between compositions or stresses have to be within 50% of their size, with 80% going the right way.", "The polarisation by the tetragonal route, against spontaneous ones inferred from Y-doped HfO2 films: 12% off on 3 values (mark 20%). This met our marks.", "That polarisation, against √3 times the remanent one of (111) HfO2 films with Ce, Y or Zr: 2.1 times as large on 5 values (mark 20%); the changes are 46% off; 2 of 2 go the right way. This missed our marks. A remanent value counts only the part of a film that is polar and switches.", "The steepest slope of a uniform reversal's energy against its polarisation, on the route where it's least, against the coercive fields along c of (111) HfO2 films with Ce, Y or Zr: 7.7 times as large on 5 values (mark 50%). This missed our marks. Films switch by nuclei and moving walls.", "Barriers have no measured values. Other dopants weren't checked, nor the effects of vacancies or strain.", "VASP's r²SCAN+rVV10 differs by 4% on 22 barriers (of 74 meV per formula unit on average).", "In undoped crystals, on 24 barriers (of 106 meV per formula unit on average), the differences from the RPA are 5% for r²SCAN+rVV10, 7% for r²SCAN, 5% for PBEsol, 9% for LDA and 12% for HSE06.", "The free path is searched twice, the second time harder, and the lower sound one is kept. ", "Our DFT code warns that the Berry phases' mesh is coarse, but 2×2×4 k-points changed 15 polarisations by 0.3% at most.", "Another quasi-random arrangement of the dopants changed 48 uniform barriers by 11% on average, and 37 meV per formula unit at most."], "doubts": ["Some of these results are doubtful; see the notes after them."], "starting_state": {"r²SCAN+rVV10": {"a_b_c_A": [5.286, 5.076, 5.105], "angles_deg": [91.4, 91.4, 91.3], "volume_per_cation_site_A3": 34.22, "by_element": {"Er": {"coordination": 6.3, "bond_A": 2.262, "bader_charge_e": 2.21}, "Hf": {"coordination": 6.6, "bond_A": 2.138, "bader_charge_e": 2.73}, "O": {"coordination": 3.4, "bond_A": 2.143, "bader_charge_e": -1.37}}, "mean_anion_shifts_from_fluorite_A": {"tetragonal_along_a": 0.351, "polar_along_c": 0.249, "antipolar_along_c": 0.254}, "mean_stress_in_the_plane_GPa": 6.6}, "gap_eV": {"r²SCAN+rVV10": 3.9, "HSE06": 5.03}}, "uniform_reversal": {"by the tetragonal structure": {"motion": "The threefold oxygens go back through their fluorite sites, and the same layers end polar.", "barrier_meV_per_formula_unit": {"r²SCAN+rVV10": 46.8, "r²SCAN": 45.2, "PBEsol": 42.9, "LDA": 43.2, "HSE06": 47.5}, "polarisation_uC_per_cm2": {"r²SCAN+rVV10": 44.1, "r²SCAN": 41.8, "PBEsol": 44.6, "LDA": 47.3}, "steepest_slope_as_a_field_there_and_back_MV_per_cm": {"r²SCAN+rVV10": [10.9, 10.5], "r²SCAN": [12.6, 10.6], "PBEsol": [11.0, 10.1], "LDA": [11.6, 10.2]}, "reversed_state's_energy_meV_per_formula_unit": {"r²SCAN+rVV10": 12.4, "r²SCAN": 12.3, "PBEsol": 11.2, "LDA": 11.1}, "r²SCAN+rVV10": {"tetragonal_minimum": "a distorted one, in which only 30% of the Hf and Zr that could have eight bonds keep them", "polarisation_normal_to_the_film_uC_per_cm2": 25.1, "anions'_mean_travel_against_the_cations_A": 0.495, "effective_charge_of_an_anion_over_that_travel_e": -1.93, "images": {"charge_switched_uC_per_cm2": [0.0, 7.9, 17.9, 29.8, 37.5, 45.0, 52.4, 55.2, 59.6, 64.8, 73.5, 81.6, 88.2], "energy_meV_per_formula_unit": [0.0, 12.8, 32.3, 37.9, 36.3, 32.0, 28.4, 33.4, 42.6, 46.7, 38.1, 20.5, 12.4], "largest_force_left_eV_per_A": 0.05}}, "top": {"r²SCAN+rVV10": {"a_b_c_A": [5.248, 5.097, 5.084], "angles_deg": [91.4, 92.1, 91.5], "volume_per_cation_site_A3": 33.95, "by_element": {"Er": {"coordination": 6.6, "bond_A": 2.258, "bader_charge_e": 2.21}, "Hf": {"coordination": 6.2, "bond_A": 2.124, "bader_charge_e": 2.73}, "O": {"coordination": 3.2, "bond_A": 2.131, "bader_charge_e": -1.37}}, "mean_anion_shifts_from_fluorite_A": {"tetragonal_along_a": 0.306, "polar_along_c": -0.109, "antipolar_along_c": -0.083}, "mean_stress_in_the_plane_GPa": 3.3}, "gap_eV": {"r²SCAN+rVV10": 4.27, "HSE06": 5.4}}}, "with the layers changing roles": {"motion": "The spacer layers turn polar as the polar ones turn into spacers. Halfway is the Pbcn structure, or the tetragonal one where the antipolar shift vanishes.", "barrier_meV_per_formula_unit": {"r²SCAN+rVV10": 74.2, "r²SCAN": 49.2, "PBEsol": 72.2, "HSE06": 44.2}, "HSE06_along_the_band": {"about": "The r²SCAN+rVV10 top is image 7, where the start is 0. HSE06 was run on each inner image whose r²SCAN+rVV10 energy over the start is positive and exceeds 80% of HSE06's at that top, and its highest counts as its top. Its own path wasn't relaxed.", "energy_by_image_meV_per_formula_unit": {"2": 20.5, "3": 33.8, "4": 37.0, "5": 35.7, "6": 36.5, "7": 41.1, "8": 44.2, "9": 40.4, "10": 27.4}}, "another_way": "In r²SCAN+rVV10 this band keeps an antipolar shift halfway, as the Pbcn structure does. A second band to the same state, begun by the tetragonal structure, has a barrier of 43.1 meV per formula unit. So this route's other values aren't for the lowest way to that state. It's also under the other routes' barriers to reversal.", "polarisation_uC_per_cm2": {"r²SCAN+rVV10": 43.1, "r²SCAN": 40.6, "PBEsol": 43.4, "LDA": 46.2}, "steepest_slope_as_a_field_there_and_back_MV_per_cm": {"r²SCAN+rVV10": [15.7, 13.7], "r²SCAN": [12.0, 10.8], "PBEsol": [15.9, 13.2]}, "reversed_state's_energy_meV_per_formula_unit": {"r²SCAN+rVV10": 8.9, "r²SCAN": 7.0, "PBEsol": 8.4, "LDA": 10.9}, "no_field": "In LDA the band takes another way, or is too irregular for one.", "antipolar_shift_near_halfway_A": {"r²SCAN+rVV10": 0.31, "r²SCAN": 0.34, "PBEsol": 0.31, "LDA": 0.06}, "r²SCAN+rVV10": {"polarisation_normal_to_the_film_uC_per_cm2": 24.5, "anions'_mean_travel_against_the_cations_A": 0.483, "effective_charge_of_an_anion_over_that_travel_e": -1.93, "images": {"charge_switched_uC_per_cm2": [0.0, 6.9, 14.3, 21.8, 29.1, 35.7, 41.9, 48.3, 55.4, 63.2, 71.4, 79.2, 86.1], "energy_meV_per_formula_unit": [0.0, 9.7, 33.4, 55.2, 66.7, 71.0, 73.2, 74.3, 71.6, 60.4, 39.8, 18.0, 8.9], "largest_force_left_eV_per_A": 0.03}}, "top": {"r²SCAN+rVV10": {"a_b_c_A": [5.471, 5.036, 5.171], "angles_deg": [91.1, 88.7, 89.7], "volume_per_cation_site_A3": 35.6, "by_element": {"Er": {"coordination": 5.8, "bond_A": 2.238, "bader_charge_e": 2.21}, "Hf": {"coordination": 5.7, "bond_A": 2.087, "bader_charge_e": 2.73}, "O": {"coordination": 2.9, "bond_A": 2.095, "bader_charge_e": -1.37}}, "mean_anion_shifts_from_fluorite_A": {"tetragonal_along_a": 0.458, "polar_along_c": -0.024, "antipolar_along_c": 0.297}, "mean_stress_in_the_plane_GPa": 1.9}, "gap_eV": {"r²SCAN+rVV10": 4.01, "HSE06": 5.14}}}, "across the cation planes": {"motion": "The threefold oxygens go on through a plane of cations, by the Pbcm structure. That moves charge the opposite way to the other two routes.", "barrier_meV_per_formula_unit": {"r²SCAN+rVV10": 176.3, "r²SCAN": 187.3, "PBEsol": 175.1, "LDA": 175.8, "HSE06": 202.8}, "polarisation_uC_per_cm2": {"r²SCAN+rVV10": 70.5, "r²SCAN": 71.9, "PBEsol": 70.1, "LDA": 69.6}, "steepest_slope_as_a_field_there_and_back_MV_per_cm": {"r²SCAN+rVV10": [20.2, 18.9], "r²SCAN": [20.5, 19.5], "PBEsol": [20.4, 19.3], "LDA": [21.7, 20.3]}, "reversed_state's_energy_meV_per_formula_unit": {"r²SCAN+rVV10": -2.6, "r²SCAN": -2.5, "PBEsol": -3.1, "LDA": -3.4}, "r²SCAN+rVV10": {"polarisation_normal_to_the_film_uC_per_cm2": 40.1, "anions'_mean_travel_against_the_cations_A": 0.753, "effective_charge_of_an_anion_over_that_travel_e": -2.03, "images": {"charge_switched_uC_per_cm2": [0.0, 8.0, 18.6, 32.1, 49.2, 68.6, 88.2, 106.3, 121.3, 132.8, 141.0], "energy_meV_per_formula_unit": [0.0, 9.5, 45.4, 102.6, 154.8, 175.9, 156.0, 107.0, 48.8, 8.9, -2.6], "largest_force_left_eV_per_A": 0.07}}, "top": {"r²SCAN+rVV10": {"a_b_c_A": [5.331, 5.018, 5.039], "angles_deg": [92.9, 91.6, 91.4], "volume_per_cation_site_A3": 33.64, "by_element": {"Er": {"coordination": 6.1, "bond_A": 2.268, "bader_charge_e": 2.21}, "Hf": {"coordination": 6.1, "bond_A": 2.123, "bader_charge_e": 2.71}, "O": {"coordination": 3.1, "bond_A": 2.117, "bader_charge_e": -1.36}}, "mean_anion_shifts_from_fluorite_A": {"tetragonal_along_a": 0.346, "polar_along_c": 0.607, "antipolar_along_c": 0.605}, "mean_stress_in_the_plane_GPa": 7.5}, "gap_eV": {"r²SCAN+rVV10": 3.85, "HSE06": 4.88}}}}, "easiest_uniform_route": {"r²SCAN+rVV10": "with the layers changing roles", "note": "r²SCAN+rVV10 counts the second band with the layers changing roles. The other methods have only the first bands."}, "lowest_free_path_found": {"search": "PET-MAD relaxed 14 paths, towards 3 reversed states. The one that was kept, by its r²SCAN+rVV10 top, began as the route with the layers changing roles, taken as a moving front. It has 1 high summit in PET-MAD, of which r²SCAN+rVV10 refined 1. No path began from the second, lower band with the layers changing roles, which might have led to a lower one.", "barrier_meV_per_formula_unit": {"r²SCAN+rVV10": 28.6, "HSE06": 26.8}, "r²SCAN+rVV10": {"barrier_eV_per_cell": 0.92, "barrier_over_the_lowest_uniform_one": 0.66, "rows_of_oxygen_at_the_top": {"under a fifth of the way": 6, "on their way": 7, "over four fifths of the way": 3}}, "top": {"r²SCAN+rVV10": {"a_b_c_A": [5.227, 5.094, 5.106], "angles_deg": [91.2, 92.1, 91.8], "volume_per_cation_site_A3": 33.94, "by_element": {"Er": {"coordination": 6.9, "bond_A": 2.283, "bader_charge_e": 2.22}, "Hf": {"coordination": 6.3, "bond_A": 2.122, "bader_charge_e": 2.73}, "O": {"coordination": 3.2, "bond_A": 2.131, "bader_charge_e": -1.37}}, "mean_anion_shifts_from_fluorite_A": {"tetragonal_along_a": 0.304, "polar_along_c": 0.075, "antipolar_along_c": 0.09}, "mean_stress_in_the_plane_GPa": 2.0}, "gap_eV": {"r²SCAN+rVV10": 4.38, "HSE06": 5.51}}}, "changes": {"from": "HfO2 with Er on 6.25% of the cation sites and compensating vacancies on 1.56% of the O sites, as a (111) film at 0% biaxial strain", "the barrier to uniform reversal by the tetragonal structure, in meV per formula unit": {"r²SCAN+rVV10": -21.9, "r²SCAN": -23.8, "PBEsol": -20.9, "LDA": -17.6, "HSE06": -17.6, "methods_agree_on_the_sign": "yes"}, "the barrier to uniform reversal with the layers changing roles, in meV per formula unit": "Not compared, as the two cases' bands pass by different structures halfway.", "the barrier to uniform reversal across the cation planes, in meV per formula unit": {"r²SCAN+rVV10": 10.5, "r²SCAN": 10.2, "PBEsol": 9.2, "LDA": 10.9, "HSE06": 11.1, "methods_agree_on_the_sign": "yes"}, "the barrier on the lowest free path found, in meV per formula unit": {"r²SCAN+rVV10": -23.3, "HSE06": -17.5, "methods_agree_on_the_sign": "yes among these, but there is no value in r²SCAN, PBEsol and LDA", "note": "The two paths lead to different reversed states, by different routes, which the methods can rank differently."}, "the polarisation that reverses by the tetragonal structure, in μC/cm²": {"r²SCAN+rVV10": -5.3, "r²SCAN": -5.9, "PBEsol": -5.2, "LDA": -4.7, "methods_agree_on_the_sign": "yes"}, "the polarisation that reverses across the cation planes, in μC/cm²": {"r²SCAN+rVV10": 3.2, "r²SCAN": 3.5, "PBEsol": 3.1, "LDA": 2.7, "methods_agree_on_the_sign": "yes"}}, "r²SCAN+rVV10_structure_at_the_top_by_the_tetragonal_structure": {"cell_A": [[10.493, -0.074, -0.178], [-0.204, 10.191, -0.178], [-0.204, -0.074, 10.167]], "fractional_positions": {"Er": "0.9909 0.0053 0.0254; 0.2522 0.5063 0.2825", "Hf": "0.9961 0.0001 0.5256; 0.0187 0.2430 0.2766; 0.0006 0.2544 0.7728; 0.9897 0.5071 0.0268; 0.9929 0.4951 0.5218; 0.0134 0.7456 0.2752; 0.0056 0.7443 0.7726; 0.2533 0.9959 0.2738; 0.2586 0.9926 0.7659; 0.2301 0.2388 0.0095; 0.2438 0.2398 0.5303; 0.2560 0.5066 0.7822; 0.2352 0.7481 0.0278; 0.2412 0.7349 0.5296; 0.4870 0.0177 0.0279; 0.4927 0.0067 0.5258; 0.5133 0.2473 0.2851; 0.4922 0.2616 0.7847; 0.5092 0.5210 0.0204; 0.4972 0.5095 0.5268; 0.5151 0.7505 0.2722; 0.5082 0.7611 0.7689; 0.7552 0.0026 0.2686; 0.7582 0.9927 0.7600; 0.7450 0.2423 0.0168; 0.7475 0.2329 0.5245; 0.7480 0.4943 0.2695; 0.7484 0.4938 0.7673; 0.7500 0.7507 0.0128; 0.7494 0.7366 0.5147", "O": "0.1484 0.1249 0.1523; 0.1057 0.1051 0.3951; 0.1486 0.1093 0.6445; 0.1011 0.1299 0.8930; 0.1034 0.3681 0.1294; 0.1617 0.3506 0.3893; 0.0842 0.3523 0.6234; 0.1514 0.3698 0.8765; 0.1406 0.6231 0.1472; 0.1039 0.6139 0.4045; 0.1459 0.6088 0.6535; 0.0994 0.6201 0.9003; 0.0978 0.8638 0.1402; 0.1757 0.8513 0.3802; 0.0922 0.8559 0.6271; 0.1625 0.8608 0.8764; 0.3912 0.1655 0.1416; 0.3556 0.1312 0.4031; 0.3989 0.1276 0.6536; 0.3440 0.1287 0.8953; 0.4142 0.3858 0.3829; 0.3407 0.3747 0.6556; 0.3928 0.3802 0.9215; 0.3971 0.6218 0.1485; 0.3666 0.6452 0.4099; 0.3958 0.6235 0.6554; 0.3540 0.6391 0.9025; 0.3344 0.9053 0.1133; 0.4241 0.9007 0.3592; 0.3463 0.8819 0.6224; 0.4177 0.8995 0.8679; 0.6417 0.1269 0.1482; 0.6079 0.1099 0.3970; 0.6469 0.1145 0.6446; 0.5912 0.1341 0.9009; 0.5733 0.3852 0.1519; 0.6688 0.3555 0.3870; 0.5876 0.3681 0.6424; 0.6464 0.3794 0.8936; 0.6536 0.6296 0.1421; 0.6053 0.6092 0.3912; 0.6497 0.6173 0.6401; 0.6023 0.6284 0.8881; 0.5807 0.8694 0.1231; 0.6735 0.8521 0.3687; 0.5933 0.8613 0.6201; 0.6616 0.8683 0.8726; 0.8874 0.1526 0.1457; 0.8580 0.1296 0.3975; 0.8974 0.1276 0.6437; 0.8422 0.1314 0.8873; 0.8297 0.4035 0.1166; 0.9142 0.3877 0.3668; 0.8406 0.3817 0.6305; 0.9012 0.3818 0.8810; 0.9006 0.6487 0.1313; 0.8544 0.6301 0.3844; 0.8978 0.6302 0.6343; 0.8500 0.6264 0.8862; 0.8306 0.8967 0.1247; 0.9207 0.8884 0.3713; 0.8431 0.8852 0.6181; 0.9037 0.8754 0.8695"}}, "notes_on_the_results": {"doubts": ["In LDA the band with the layers changing roles settled on another way than in r²SCAN+rVV10, so its top (39.6 meV per formula unit) isn't counted as this route's barrier.", "r²SCAN+rVV10 found no saddle near the free path's top, which was only relaxed across PET-MAD's path, and wasn't relaxed in other functionals.", "The free path's top lies at 1.55 eV a cell in PET-MAD and 0.91 in r²SCAN+rVV10, where an atom has moved 0.66 Å from the path. So the search is a poor guide here, and it wasn't tested that this saddle still joins the two states."]}, "run_times": ["tighter r²SCAN+rVV10 relaxations of the phases in our DFT code, 6 runs (95 atoms): 73 to 138 s each on 8 vCPUs (AMD EPYC 9755, Intel Xeon).", "one route's r²SCAN+rVV10 relaxations and elastic bands in our DFT code, with starts and steps from PET-MAD, 3 runs (95 atoms): 1,120 to 1,579 s each on 4 vCPUs (AMD EPYC).", "one route's r²SCAN+rVV10 relaxations and elastic bands in our DFT code, with starts and steps from PET-MAD (95 atoms): 335 s on 16 vCPUs (AMD EPYC).", "a search for paths with PET-MAD, and its r²SCAN+rVV10 saddles in our DFT code (95 atoms): 1,103 s on 8 vCPUs (AMD EPYC).", "a search for paths with PET-MAD, and its r²SCAN+rVV10 saddles in our DFT code (95 atoms): 1,363 s on 16 vCPUs (AMD EPYC).", "r²SCAN+rVV10 single points in our DFT code, with a search for lower electronic states and Bader charges (95 atoms): 1,472 s on 8 vCPUs (AMD EPYC).", "the phases, bands and saddle relaxed again in r²SCAN, in our DFT code, with steps from PET-MAD (95 atoms): 2,375 s on 8 vCPUs (AMD EPYC 9755).", "tighter r²SCAN relaxations of the phases in our DFT code (95 atoms): 298 s on 8 vCPUs (AMD EPYC 9755).", "r²SCAN single points in our DFT code, with a search for lower electronic states (95 atoms): 1,216 s on 8 vCPUs (AMD EPYC 9755).", "the phases, bands and saddle relaxed again in PBEsol, in our DFT code, with steps from PET-MAD (95 atoms): 2,078 s on 8 vCPUs (Intel Xeon 6975P-C).", "tighter PBEsol relaxations of the phases in our DFT code (95 atoms): 225 s on 8 vCPUs (AMD EPYC 9755).", "PBEsol single points in our DFT code, with a search for lower electronic states (95 atoms): 702 s on 8 vCPUs (AMD EPYC 9755).", "the phases, bands and saddle relaxed again in LDA, in our DFT code, with steps from PET-MAD (95 atoms): 2,040 s on 8 vCPUs (AMD EPYC 9755).", "tighter LDA relaxations of the phases in our DFT code (95 atoms): 237 s on 8 vCPUs (AMD EPYC 9755).", "LDA single points in our DFT code, with a search for lower electronic states (95 atoms): 633 s on 8 vCPUs (AMD EPYC 9755).", "HSE06 single points in our DFT code, with a search for lower electronic states, 2 runs (95 atoms): 84 to 85 s each on one H100.", "r²SCAN+rVV10 single points in our DFT code, with a search for lower electronic states and Berry phases (95 atoms): 1,721 s on 8 vCPUs (AMD EPYC).", "r²SCAN single points in our DFT code, with a search for lower electronic states and Berry phases (95 atoms): 3,186 s on 8 vCPUs (AMD EPYC 9755).", "PBEsol single points in our DFT code, with a search for lower electronic states and Berry phases (95 atoms): 1,996 s on 8 vCPUs (AMD EPYC 9755).", "LDA single points in our DFT code, with a search for lower electronic states and Berry phases (95 atoms): 1,542 s on 8 vCPUs (AMD EPYC 9755).", "one route's r²SCAN+rVV10 relaxations and elastic bands in our DFT code, with starts and steps from PET-MAD (95 atoms): 834 s on 8 vCPUs (AMD EPYC 9755).", "r²SCAN+rVV10 single points in our DFT code, with a search for lower electronic states (95 atoms): 329 s on 8 vCPUs (Intel Xeon 6975P-C)."]}